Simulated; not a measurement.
{"formula": "AgPF6", "space_group": "Fm-3m", "property": "electric field gradients and quadrupole couplings", "method": {"name": "r²SCAN", "program": "dft", "known_error": "In our tests on 74 crystals, 83 quadrupole couplings of various elements lay typically 10% from the measured ones, and within 25% four times in five, though small ones can be far off."}, "notes": ["The gradients are for atoms at rest. Vzz is the tensor's principal value of largest size.", "The remaining notes are on the crystal's structure and ground state.", "r²SCAN puts Cu's and Ag's filled d levels too high, so such a compound's gap is typically 1 to 2 eV too narrow, and can close."], "caution": "The crystal's structure or ground state is in some doubt; see the notes after the results.", "values": {"sites": {"Ag": {"Vzz_1e21_V_per_m2": 0.0}, "P": {"Vzz_1e21_V_per_m2": 0.0}, "F": {"Vzz_1e21_V_per_m2": 20.9, "asymmetry": 0.0, "Vzz_axis": "along ⟨100⟩ (towards a neighbouring P)"}}}, "structure": {"cell": {"a": 8.142}, "sites": [["Ag", "4a", 0, 0, 0], ["P", "4b", 0.5, 0.5, 0.5], ["F", "24e", 0.3014, 0, 0]], "relaxed_in": "r²SCAN", "starting_structure": "a calculated one from the Materials Project"}, "ground_state": {"method": "r²SCAN", "program": "dft", "energy_above_hull_meV_per_atom": 34, "magnetic_order": "none"}, "notes_on_the_results": {"notes": ["Among the atoms of F, Vzz lies along 3 different directions.", "By Löwdin's projections, F's p orbital along the axis of Vzz holds 1.70 electrons, and the two across it 1.95 each on average. These counts move charge from anions to cations, so they compare only between sites with like neighbours, and to about 0.03 electron. In our tests such counts followed large changes of a gradient, but not always those of about 10%.", "The remaining notes are on the crystal's structure and ground state.", "The crystal lies 34 meV per atom above another structure of this formula, one from Alexandria in space group R-3."]}, "run_times": {"this_property": ["r²SCAN single point with electric field gradients (8 atoms, 7×7×7 k-mesh): 4 s on 4 vCPUs (AMD EPYC).", "r²SCAN single point (8 atoms, 7×7×7 k-mesh): 5 s on 4 vCPUs (AMD EPYC).", "Together these used 36 vCPU-seconds."]}}